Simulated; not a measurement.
{"formula": "Mg2V2O7", "space_group": "P2_1/c", "property": "point defect", "of": {"defect": "Al on Mg's site", "site": ["Mg", "4e", 0.1469, 0.1215, 0.4637]}, "method": {"name": "HSE06 supercell at one k-point, with the atoms held where r²SCAN left them after a search in PBEsol, and corrected for its size", "program": "VASP 6.6.1, with our DFT code for the band gap and the permittivities, and pydefect 0.10.1 for the correction"}, "notes": ["Charges from +1 to −1 were calculated, in a supercell of 88 atoms whose images lie 10.5 Å apart. There, at one mean-value k-point, away from Γ, VASP relaxed twelve defect structures with PBEsol, and then, with r²SCAN, the best at each charge that the defect held. A relaxation stops, often at its first step in the second functional, once it is predicted to gain under 4 meV more in the first or 8 meV in the second, and that gain is counted. One that runs out of steps may have up to 50 meV left. The size correction (after Kumagai and Oba) uses a static permittivity of 7.2 to 9.2 by axis. Of two sites it is on the one that is lowest at a charge of +1, by 0.25 eV in PBEsol. Its other charges were started only there, and on another site its levels may differ.", "Each charge's spin was chosen at a k-point that splits degenerate levels, and in PBEsol unless another came close there, so a higher one may be the true one. Only the nearest neighbours are listed, so longer bonds may be left out.", "In such a compound of V, HSE06's gap may be too wide as well as too narrow, and the levels' depths err with it.", "The remaining notes are on the crystal's structure and ground state.", "In our tests on thirteen oxides of pentavalent V, the gap in r²SCAN was from 13% narrower than the measured one to 30% wider, and more often wider."], "caution": "Some of these results are doubtful; see the notes after them.", "structure": {"cell": {"a": 6.602, "b": 8.388, "c": 9.457, "beta": 100.71}, "sites": [["Mg", "4e", 0.1469, 0.1215, 0.4637], ["Mg", "4e", 0.3077, 0.1105, 0.1811], ["V", "4e", 0.1931, 0.02, 0.8143], ["V", "4e", 0.3595, 0.7419, 0.0308], ["O", "4e", 0.0288, 0.0781, 0.2472], ["O", "4e", 0.149, 0.6216, 0.9956], ["O", "4e", 0.1718, 0.1309, 0.9598], ["O", "4e", 0.2519, 0.1406, 0.6845], ["O", "4e", 0.3226, 0.6278, 0.652], ["O", "4e", 0.3917, 0.6297, 0.3767], ["O", "4e", 0.4295, 0.1307, 0.399]], "relaxed_in": "r²SCAN", "starting_structure": "a measured one from the Crystallography Open Database"}, "values": {"host_band_gap_eV": 4.78, "stable_charges": null, "transition_levels": [{"charges": "+1/-1", "above_valence_band_eV": null, "below_conduction_band_eV": null}]}, "ground_state": {"method": "r²SCAN", "program": "our DFT code", "energy_above_hull_meV_per_atom": 0, "magnetic_order": "none"}, "notes_on_the_results": {"notes": ["VASP then ran HSE06 on three of the defect's structures and on the perfect cell, with the atoms held. Those are the states that were stable in r²SCAN or might become so, and the hybrid hasn't tested any other charge. The valence-band top is the perfect cell's highest level, moved by r²SCAN's step from its k-point to the true top, and the gap of 4.8 eV is HSE06's by our DFT code.", "The study in r²SCAN has these doubts. At a charge of −1, but for the move of the conduction-band bottom to HSE06's, electrons are bound hardly more deeply than in the perfect crystal, if at all, and may lie on the host. So that charge isn't counted. Whether a charge more negative than 0 is stable isn't known, since that turns on an energy that this method can't give. The hybrid ran only on its structures, so a level beside a charge of −1 isn't settled here either.", "As the Fermi level rises through the gap, the defect's charge seems to go from +1 to −1. (+1/−1) isn't settled, and came out 3.69 eV above the valence-band top and 1.09 eV below the conduction-band bottom. It takes more than one electron at once (negative U), and there the charge 0 lies 0.12 eV higher.", "Counting from the valence-band top, the study from r²SCAN's energies, in the same gap, has (+1/0) at 3.75 eV; (0/−1) at 4.04 eV. Not all of that study's levels are settled.", "At a charge of +1, it has 6 O at 1.91 to 1.94 Å, where Mg had 6 O at 2.07 Å. At a charge of −1, with two unpaired electrons and 88% of the atoms' spin on two V, it has 6 O at 1.87 to 1.96 Å, where Mg had 6 O at 2.07 Å.", "At a charge of 0, HSE06 leaves a force of 3.0 eV/Å, net of any in the perfect cell, on an atom of a localised state that misses being stable by 0.12 eV, so that state might gain up to some tenths of an eV by relaxing."], "on_the_method": {"known_error": "Twenty donors' levels were 0.13 eV from measured ones on average, but the eight deeper than 0.1 eV were 0.3 off and the worst 1.2."}}, "run_times": {"this_property": ["Our DFT code, r²SCAN single point (44 atoms, 24 k-points): 8 s on 16 vCPUs (AMD EPYC).", "Our DFT code, HSE06 single point with band energies (44 atoms, 12 k-points, bands at 3 k-points): 3.8 min on 16 vCPUs (AMD EPYC).", "Our DFT code, r²SCAN single point with band energies (44 atoms, 36 k-points, bands at 4 k-points): 12 s on 16 vCPUs (AMD EPYC).", "Our DFT code, r²SCAN DFPT Γ-point phonons, permittivity and Born charges with their ground state (44 atoms, 24 k-points, further k-points of its own for the field's response): 3.5 min on 16 vCPUs (AMD EPYC).", "pydefect, finite-size charge corrections, 14 runs: 2 to 3 s each on 4 vCPUs, summing to 33 s.", "Its runs, timed or not, include those on the perfect crystal, and the semilocal search for the defect's structures."]}}